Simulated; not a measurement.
{"material": "amorphous SiO₂/largely crystalline HfO₂ with an oxide layer of 50% Al and 50% Hg", "family": "dipole layers between amorphous silica and largely crystalline hafnia", "design": {"dopant": "Hg", "codopant": "Al", "share": 50}, "added_cations_1e14_per_cm2": {"Al": 3.63, "Hg": 3.63}, "method": "Learned potentials made this structure. NEP89 quenched the two films, and PET-MAD relaxed them, and then, with every mass set to 25 u, melted the middle of the stack at 5000 K, held it at 3200 K for 4.5 ps, cooled it to 1400 K in 9 ps and then to 100 K, and relaxed it. r²SCAN at 500 eV (PAW, Γ point, dipole correction) then relaxed it for up to 12 steps, towards 0.12 eV/Å. Atoms tagged 0 stayed where the potentials put them, and those tagged 2 moved as one body. The undoped stacks' and crystalline oxides' values were calculated beforehand in the DFT code, with the same PAW files. A threshold shift is the vacuum step of a blank, which is the same stack with a layer of HfO₂, less this stack's.", "check_against_measurements": "This method missed its check: for six elements, differences between mean shifts were 0.32 V off, where 0.25 was allowed and predicting no change gives 0.44. That supports a large change's direction, and not its size. The other quantities are unchecked. Measured with Al alone, in other stacks: +40 mV for each 10¹⁴/cm² (Suarez-Segovia et al., IEEE Electron Device Letters), and +0.12 V for 0.56 nm of its oxide (Zheng et al., IEEE Transactions on Electron Devices, 2022). No measured shift was compared for Hg.", "limits": "There is no silicon channel, gate metal or fixed charge, and the layer was put at the interface by hand. The potentials have no explicit long-range electrostatics. PET-MAD's energies favour large dipoles more than r²SCAN's do, so it probably exaggerates differences between layers. The slab's free faces can set its gap. The melt's height is fixed by an assumed volume for each oxide, which the added thickness mostly repeats.", "note": "This is one small glass. Its step scatters from glass to glass by 0.6 to 1.2 V, depending on the layer, so only the mean of many is a prediction. A state's shares are as the DFT code divides it among the atoms, and another division would give other shares.", "zero_of_the_shifts": "The blank only adds HfO₂ to HfO₂, which should shift nothing, yet its vacuum step lies 0.26 ± 0.05 V from that of the stack with no layer, for an unknown cause. So the zero of these shifts is unsure by about that much, and those from the blank were mostly more negative than the measured ones.", "threshold_shift_of_all_cells_V": {"mean": -0.323, "standard_error": 0.075, "cells": 103, "mean_from_the_stack_with_no_layer": -0.052}, "r2SCAN": {"vacuum_step_hafnia_less_silica_eV": -2.019, "slab_gap_eV": 1.214, "highest_filled_state_shares": {"Si": 0.0, "O": 0.89, "Hf": 0.01, "Hg": 0.07, "Al": 0.03}, "lowest_empty_state_shares": {"Si": 0.01, "O": 0.47, "Hf": 0.03, "Hg": 0.48, "Al": 0.0}, "threshold_shift_V": -0.073, "largest_force_left_eV_per_angstrom": 0.987, "dopants": {"Al": {"effective_coordination_number": 3.83, "oxygen_bond_angstrom": 1.749, "share_of_its_oxygens_on_Si": 0.36, "share_of_its_oxygens_on_Hf": 0.43}, "Hg": {"effective_coordination_number": 2.26, "oxygen_bond_angstrom": 2.116, "share_of_its_oxygens_on_Si": 0.2, "share_of_its_oxygens_on_Hf": 0.6}}, "Si_O_Si_bridges": 45, "oxygens_on_one_Si": 6, "O_O_bonds": 0}, "structure_from_the_learned_potentials": {"cell_angstrom": [10.5, 10.5, 29.0], "elements": "Si O Si Si Si O O O O Si O O Si O O O O O Si O O Si O O Si Si O Si O Si O O O O Si O O Si O Si O O O Si Si O Si Si Si O Si O O O Si O O O O O O O O Si O O O O O Si O O O Hf Hf Hf Hf Hf Hf O Hf O Hf O O O O O Hf Hf O O O O Hf O O O Hf O O O O O Hf O O O O Hf Hf Hf Hf O O O O O O O O Hf O Hf O O O Hf O O O O Hf O O O O Hf O Hf O O Hf O Hg O O O O Hg O Al O Hg O O O Hg Al Al O Al", "tags": "111101100011101111100011001001100010010001111001001111000110010000110111121221211111212122211222211112121211212212112211112112211122112222221222111111111111111111", "positions_angstrom": [[9.489, 8.383, 12.139], [9.323, 9.993, 12.109], [5.996, 7.744, 11.958], [2.327, 7.364, 9.698], [8.864, 7.868, 6.54], [10.284, 1.97, 11.972], [1.816, 6.177, 10.713], [5.533, 2.681, 6.877], [7.373, 4.471, 6.237], [2.384, 2.802, 9.093], [3.34, 9.664, 12.952], [9.302, 3.954, 10.538], [5.273, 4.89, 11.861], [10.433, 10.126, 8.768], [4.498, 10.039, 10.565], [8.793, 1.114, 10.011], [9.441, 7.902, 10.555], [3.3, 1.761, 9.899], [8.095, 7.48, 9.684], [9.747, 3.645, 5.588], [7.304, 3.575, 8.681], [9.928, 2.061, 5.968], [1.424, 2.694, 16.243], [8.354, 7.575, 12.944], [4.35, 5.27, 8.997], [6.373, 3.944, 7.388], [2.28, 8.709, 10.602], [0.784, 9.171, 7.756], [3.167, 4.187, 8.878], [2.179, 5.384, 12.087], [1.008, 4.252, 12.186], [6.188, 0.344, 5.858], [8.029, 0.079, 7.704], [1.421, 7.861, 8.442], [0.152, 3.316, 11.171], [2.064, 2.247, 7.63], [4.922, 0.519, 8.211], [6.174, 1.989, 12.105], [10.311, 8.581, 6.619], [8.949, 4.845, 6.37], [3.718, 6.763, 9.077], [2.076, 6.256, 13.471], [5.494, 3.115, 16.182], [8.522, 4.512, 9.244], [4.672, 0.903, 9.779], [1.906, 10.106, 7.073], [2.13, 1.106, 6.496], [9.025, 0.999, 11.626], [5.07, 1.144, 6.711], [5.334, 5.141, 7.729], [3.572, 9.093, 11.495], [6.089, 6.168, 12.417], [5.837, 1.741, 10.508], [7.894, 5.891, 9.747], [7.746, 10.481, 6.098], [3.649, 1.097, 5.913], [9.071, 6.394, 5.865], [5.278, 4.939, 10.253], [6.018, 3.58, 12.391], [9.815, 1.931, 7.598], [0.899, 1.515, 5.498], [4.406, 7.697, 11.526], [9.45, 4.824, 7.927], [9.256, 0.728, 8.536], [8.181, 7.773, 8.025], [7.981, 8.925, 5.658], [3.67, 4.792, 12.218], [9.594, 1.071, 15.067], [8.751, 1.072, 5.381], [0.878, 7.087, 14.242], [6.857, 8.077, 10.563], [1.024, 3.004, 9.869], [3.265, 8.929, 17.643], [6.992, 9.253, 23.19], [6.975, 4.411, 16.338], [8.742, 6.669, 22.091], [5.239, 1.417, 22.088], [3.378, 5.256, 19.412], [5.24, 6.666, 22.092], [7.077, 8.818, 17.851], [7.093, 5.237, 19.525], [6.037, 8.87, 13.113], [8.726, 2.478, 18.378], [2.966, 6.133, 17.716], [1.739, 0.048, 23.559], [1.76, 4.004, 19.841], [10.495, 5.26, 21.612], [1.705, 6.524, 19.922], [10.491, 9.256, 23.191], [1.74, 6.667, 22.095], [10.487, 0.009, 21.607], [1.746, 1.185, 19.9], [3.751, 3.466, 18.492], [3.488, 0.004, 21.604], [10.491, 4.003, 23.193], [6.992, 2.53, 21.801], [1.738, 2.854, 23.616], [5.235, 6.018, 19.913], [8.771, 7.683, 18.068], [8.559, 3.339, 16.52], [5.195, 9.134, 19.702], [8.742, 8.104, 23.618], [10.42, 8.865, 17.807], [5.24, 0.046, 23.561], [6.908, 10.161, 19.444], [10.492, 7.786, 21.8], [1.709, 10.479, 15.805], [10.449, 1.087, 17.85], [8.738, 0.046, 23.565], [3.54, 10.126, 19.465], [8.742, 1.418, 22.09], [3.491, 9.253, 23.189], [10.466, 10.224, 19.412], [1.74, 8.107, 23.619], [5.19, 1.192, 19.897], [0.046, 3.524, 18.225], [6.992, 0.003, 21.605], [3.49, 7.779, 21.803], [7.33, 5.45, 14.771], [8.73, 9.133, 19.637], [5.276, 1.163, 13.098], [5.267, 2.172, 17.893], [10.49, 2.537, 21.798], [1.846, 2.556, 18.413], [6.634, 3.592, 18.497], [6.992, 7.78, 21.802], [8.738, 5.295, 23.562], [1.645, 7.666, 17.991], [8.814, 1.158, 19.975], [1.714, 9.125, 19.604], [5.241, 2.854, 23.615], [3.487, 5.252, 21.609], [10.498, 5.077, 19.503], [8.734, 3.968, 19.791], [6.988, 5.254, 21.607], [3.49, 2.53, 21.801], [5.238, 5.295, 23.565], [3.489, 4.002, 23.192], [8.742, 2.854, 23.618], [1.738, 1.419, 22.087], [4.685, 10.062, 15.452], [5.241, 8.105, 23.615], [6.991, 4.001, 23.19], [1.74, 5.296, 23.572], [5.678, 8.046, 16.517], [7.727, 1.592, 12.329], [1.496, 7.519, 15.649], [0.319, 8.098, 13.082], [8.522, 7.819, 15.833], [0.289, 4.292, 15.616], [7.052, 1.081, 17.966], [8.437, 6.697, 14.455], [3.511, 0.968, 17.761], [8.962, 9.744, 15.368], [10.438, 6.315, 17.906], [7.388, 6.001, 17.671], [10.138, 5.99, 14.509], [3.824, 6.824, 15.245], [3.256, 10.22, 16.418], [0.514, 1.147, 16.056], [8.725, 6.513, 19.92], [4.881, 10.101, 13.715]]}, "structure_after_r2SCAN": {"cell_angstrom": [10.5, 10.5, 29.0], "elements": "Si O Si Si Si O O O O Si O O Si O O O O O Si O O Si O O Si Si O Si O Si O O O O Si O O Si O Si O O O Si Si O Si Si Si O Si O O O Si O O O O O O O O Si O O O O O Si O O O Hf Hf Hf Hf Hf Hf O Hf O Hf O O O O O Hf Hf O O O O Hf O O O Hf O O O O O Hf O O O O Hf Hf Hf Hf O O O O O O O O Hf O Hf O O O Hf O O O O Hf O O O O Hf O Hf O O Hf O Hg O O O O Hg O Al O Hg O O O Hg Al Al O Al", "tags": "111101100011101111100011001001100010010001111001001111000110010000110111121221211111212122211222211112121211212212112211112112211122112222221222111111111111111111", "positions_angstrom": [[9.465, 8.465, 12.062], [9.333, 10.074, 12.093], [5.968, 7.832, 11.913], [2.341, 7.394, 9.681], [8.864, 7.868, 6.54], [10.271, 2.032, 11.972], [1.847, 6.273, 10.788], [5.533, 2.681, 6.877], [7.373, 4.471, 6.237], [2.384, 2.802, 9.093], [3.254, 9.814, 12.816], [9.308, 4.019, 10.542], [5.278, 4.97, 11.883], [10.433, 10.126, 8.768], [4.58, 10.067, 10.56], [8.781, 1.16, 9.996], [9.398, 7.951, 10.506], [3.283, 1.748, 9.906], [8.05, 7.498, 9.654], [9.747, 3.645, 5.588], [7.304, 3.575, 8.681], [9.928, 2.061, 5.968], [1.302, 2.921, 16.121], [8.28, 7.745, 12.876], [4.35, 5.27, 8.997], [6.373, 3.944, 7.388], [2.295, 8.79, 10.493], [0.784, 9.171, 7.756], [3.167, 4.187, 8.878], [2.173, 5.442, 12.133], [1.024, 4.296, 12.187], [6.188, 0.344, 5.858], [8.029, 0.079, 7.704], [1.421, 7.861, 8.442], [0.153, 3.365, 11.162], [2.064, 2.247, 7.63], [4.922, 0.519, 8.211], [6.167, 2.081, 12.092], [10.311, 8.581, 6.619], [8.949, 4.845, 6.37], [3.718, 6.763, 9.077], [1.983, 6.26, 13.605], [5.063, 3.645, 16.114], [8.509, 4.538, 9.236], [4.679, 0.938, 9.765], [1.906, 10.106, 7.073], [2.13, 1.106, 6.496], [9.013, 1.072, 11.604], [5.07, 1.144, 6.711], [5.334, 5.141, 7.729], [3.55, 9.165, 11.411], [6.117, 6.256, 12.356], [5.805, 1.828, 10.508], [7.851, 5.907, 9.748], [7.746, 10.481, 6.098], [3.649, 1.097, 5.913], [9.071, 6.394, 5.865], [5.222, 4.929, 10.287], [6.032, 3.67, 12.43], [9.815, 1.931, 7.598], [0.899, 1.515, 5.498], [4.358, 7.755, 11.533], [9.45, 4.824, 7.927], [9.256, 0.728, 8.536], [8.181, 7.773, 8.025], [7.981, 8.925, 5.658], [3.691, 4.933, 12.368], [9.42, 1.442, 14.991], [8.751, 1.072, 5.381], [0.71, 7.213, 14.253], [6.812, 8.137, 10.512], [1.029, 3.033, 9.874], [3.106, 9.121, 17.502], [6.805, 9.544, 23.058], [6.706, 4.771, 16.285], [8.555, 6.96, 21.959], [5.053, 1.708, 21.956], [3.204, 5.434, 19.377], [5.053, 6.958, 21.96], [6.871, 8.95, 17.865], [6.912, 5.484, 19.418], [5.971, 8.975, 13.07], [8.53, 2.732, 18.2], [2.873, 6.284, 17.5], [1.552, 0.339, 23.427], [1.523, 4.242, 19.727], [10.308, 5.551, 21.479], [1.622, 6.773, 19.702], [10.304, 9.547, 23.058], [1.553, 6.958, 21.963], [10.301, 0.301, 21.474], [1.56, 1.444, 19.762], [3.529, 3.679, 18.424], [3.302, 0.296, 21.472], [10.304, 4.294, 23.06], [6.805, 2.821, 21.668], [1.552, 3.145, 23.484], [5.039, 6.248, 19.781], [8.616, 7.933, 17.974], [8.278, 3.669, 16.34], [5.005, 9.44, 19.623], [8.555, 8.396, 23.486], [10.253, 9.156, 17.706], [5.053, 0.337, 23.429], [6.724, 10.446, 19.341], [10.305, 8.077, 21.668], [1.47, 10.644, 15.645], [10.286, 1.37, 17.719], [8.552, 0.337, 23.433], [3.358, 10.408, 19.357], [8.555, 1.709, 21.958], [3.304, 9.544, 23.057], [10.288, 10.512, 19.301], [1.554, 8.398, 23.487], [4.987, 1.504, 19.731], [-0.162, 3.817, 18.029], [6.806, 0.294, 21.473], [3.303, 8.07, 21.671], [6.848, 6.078, 14.873], [8.552, 9.414, 19.52], [5.267, 1.279, 13.117], [5.038, 2.439, 17.753], [10.303, 2.829, 21.665], [1.613, 2.808, 18.285], [6.414, 3.862, 18.346], [6.805, 8.071, 21.669], [8.551, 5.587, 23.43], [1.433, 7.967, 17.836], [8.603, 1.445, 19.807], [1.533, 9.392, 19.469], [5.054, 3.145, 23.482], [3.3, 5.544, 21.477], [10.283, 5.327, 19.37], [8.538, 4.202, 19.622], [6.801, 5.545, 21.474], [3.303, 2.822, 21.669], [5.052, 5.586, 23.432], [3.302, 4.293, 23.06], [8.555, 3.145, 23.486], [1.551, 1.71, 21.955], [4.394, 10.106, 15.266], [5.054, 8.396, 23.483], [6.804, 4.293, 23.058], [1.554, 5.588, 23.439], [5.467, 8.739, 16.399], [7.71, 1.656, 12.314], [1.308, 7.693, 15.641], [0.308, 8.12, 12.965], [8.436, 8.172, 15.779], [-0.008, 4.428, 15.532], [6.826, 1.33, 17.778], [8.201, 7.027, 14.455], [3.339, 1.172, 17.57], [8.82, 10.093, 15.265], [10.269, 6.584, 17.804], [7.238, 6.277, 17.593], [9.89, 6.188, 14.49], [3.245, 5.673, 15.507], [2.991, 10.392, 16.281], [0.369, 1.392, 15.912], [8.555, 6.757, 19.808], [4.789, 10.205, 13.558]]}, "run_times": ["melt and quench of 2 cells with the learned potential PET-MAD, 64 runs (162 atoms): 2,296 to 6,358 s each on 4 vCPUs (AMD EPYC, Intel Xeon).", "r²SCAN relaxation, 126 runs (162 atoms): 115 to 1,462 s each on 16 vCPUs (AMD EPYC, Intel Xeon).", "HSE06 single point, 4 runs (162 atoms): 617 to 666 s each on 16 vCPUs (AMD EPYC)."]}